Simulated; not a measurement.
{"material": "Al0.67Sc0.33N with Zn on 18.8% of the cation sites and compensating vacancies on 6.25% of the N sites, stress-free", "series": ["Wurtzites with 9 Zn on cation sites and 3 anion vacancies, in a cell of 48 formula units, stress-free: the host changes", "Al0.67Sc0.33N with 9 X on cation sites and 3 anion vacancies, in a cell of 48 formula units, stress-free: the element X changes", "Al0.67Sc0.33N with 3n Zn on cation sites and n anion vacancies, in a cell of 48 formula units, stress-free: the number n changes"], "method": "Plane-wave PAW DFT in our DFT code, with static nuclei, in a neutral periodic cell of 48 formula units, Al23Sc16Zn9N45. Structures were searched with the learned potential PET-MAD, which also proposed the steps, and relaxed on r²SCAN+rVV10's forces at the k-point (¼, ¼, ¼). Values in r²SCAN, PBEsol and LDA are each relaxed again in that functional, on its own lattice, and HSE06's are single points on the r²SCAN+rVV10 structures. Energies, gaps and charges are taken on four k-points that include Γ, after a search for lower electronic states, which also tries spin in the main method, and in the others if the gap is narrow. A gap is between the last filled and the first empty level there, a defect's included. The smooth cutoff is centred at 570 eV, or 510 eV in HSE06. The cell's size and c/a are free, and it keeps its hexagonal or cubic shape. The cations are in one fixed quasi-random arrangement. Coordinations are Hoppe's effective ones, with their weighted bond lengths. PET-MAD tried each compensating vacancy or guest anion on each site in turn, separately in each stress-free phase. The layered structure is the wurtzite's own cell, relaxed with each column's mean buckling held at zero, so it needn't be a minimum. Rock salt and zinc blende have a quasi-random arrangement of their own. Two cells' levels are lined up by the mean electrostatic potential at their N atoms. There is no vibrational, surface or interface energy.", "known_errors": ["The checks against measurements give mean differences, for r²SCAN+rVV10 unless another method is named. Our marks were set beforehand. A value's is in brackets, and changes between compositions or stresses have to be within 50% of their size, with 80% going the right way.", "The lattice constant a, against AlScN and GaScN films: 0.8% off on 13 values (mark 1%); the changes are 31% off; 9 of 9 go the right way. This met our marks.", "The ratio c/a, against AlScN, AlBN, GaScN and ZnMgO films: 0.9% off on 20 values (mark 1.5%); the changes are 33% off; 12 of 12 go the right way. This met our marks.", "The HSE06 gap, against AlScN, AlBN, AlYN and ZnMgO films: 12% off on 13 values (mark 10%); the changes are 39% off; 7 of 8 go the right way. This missed our marks.", "The dopant's share past which rock salt is lower than wurtzite, against where it first appears in films: 33% off on 4 values (mark 25%). This missed our marks. It's 49% against 35 to 40% in AlScN, 37% against 58% in ZnMgO, and 19% against 30% in AlCrN.", "Other dopants weren't checked, nor the effects of vacancies or strain.", "VASP's r²SCAN+rVV10 differs by 1% on 7 energies (of 339 meV per formula unit on average).", "In undoped crystals, on 33 energies (of 350 meV per formula unit on average), the differences from the RPA are 3% for r²SCAN+rVV10, 5% for r²SCAN, 9% for PBEsol, 6% for LDA and 4% for HSE06.", "A doped cell's stress-free phases are searched twice, the second time harder. So a lower form may remain.", "Another quasi-random arrangement of the dopants changed 36 energies between phases by 5% on average, and 27 meV per formula unit at most."], "energy_over_the_wurtzite_phase_meV_per_formula_unit": {"layered hexagonal (held flat)": {"r²SCAN+rVV10": 20.5, "r²SCAN": 32.4, "PBEsol": 2.6, "LDA": -6.7, "HSE06": 27.1, "methods_agree_on_the_sign": "no"}, "rock salt": {"r²SCAN+rVV10": 45.6, "r²SCAN": 91.4, "PBEsol": 1.9, "LDA": -20.1, "HSE06": 73.3, "methods_agree_on_the_sign": "no"}, "zinc blende": {"r²SCAN+rVV10": 122.2, "r²SCAN": 120.2, "PBEsol": 114.7, "LDA": 120.9, "HSE06": 128.9, "methods_agree_on_the_sign": "yes"}}, "lowest_of_these": {"r²SCAN+rVV10": "wurtzite", "r²SCAN": "wurtzite", "PBEsol": "wurtzite or rock salt (within 2 meV)", "LDA": "rock salt", "HSE06": "wurtzite"}, "changes": {"from": "AlN with Sc on 33.3% of the cation sites, stress-free", "the layered hexagonal (held flat) phase's energy over the wurtzite phase's, in meV per formula unit": {"r²SCAN+rVV10": -55.1, "r²SCAN": -53.9, "PBEsol": -38.1, "LDA": -37.7, "HSE06": -47.0, "methods_agree_on_the_sign": "yes"}, "the rock salt phase's energy over the wurtzite phase's, in meV per formula unit": {"r²SCAN+rVV10": -56.3, "r²SCAN": -56.0, "PBEsol": -24.5, "LDA": -23.4, "HSE06": -35.7, "methods_agree_on_the_sign": "yes"}, "the zinc blende phase's energy over the wurtzite phase's, in meV per formula unit": {"r²SCAN+rVV10": 18.6, "r²SCAN": 18.1, "PBEsol": 15.8, "LDA": 17.7, "HSE06": 22.0, "methods_agree_on_the_sign": "yes"}, "the wurtzite phase's gap, in eV": {"r²SCAN+rVV10": -2.31, "r²SCAN": -2.26, "PBEsol": -1.96, "LDA": -1.94, "HSE06": -2.42, "methods_agree_on_the_sign": "yes"}, "the wurtzite phase's last filled and first empty levels, in eV": {"HSE06": [0.74, -1.68]}}, "phases": {"wurtzite": {"search": "PET-MAD relaxed 267 starts, of which 243 kept this phase, and r²SCAN+rVV10 refined 3.", "r²SCAN+rVV10": {"a_A": 3.335, "c_A": 4.963, "c_over_a": 1.488, "mean_u": 0.4171, "least_and_most_buckling_of_a_column_A": [-0.09, 0.63], "volume_per_cation_site_A3": 23.91, "by_element": {"Al": {"coordination": 3.9, "bond_A": 1.897, "bader_charge_e": 2.49}, "Sc": {"coordination": 4.1, "bond_A": 2.096, "bader_charge_e": 1.88}, "Zn": {"coordination": 3.1, "bond_A": 1.972, "bader_charge_e": 1.0}, "N": {"coordination": 3.8, "bond_A": 1.957, "bader_charge_e": -2.14}}}, "r²SCAN": {"a_A": 3.338, "c_A": 4.988}, "PBEsol": {"a_A": 3.34, "c_A": 4.942}, "LDA": {"a_A": 3.316, "c_A": 4.879}, "gap_eV": {"r²SCAN+rVV10": 1.39, "r²SCAN": 1.49, "PBEsol": 1.23, "LDA": 1.2, "HSE06": 2.16}, "lowest_sites_found": [{"what": "anion vacancy", "bonded_sites": ["Al", "Al", "Zn", "Zn"], "nearest_dopant_A": 2.0, "nearest_vacancy_A": 3.3}, {"what": "anion vacancy", "bonded_sites": ["Al", "Al", "Zn", "Zn"], "nearest_dopant_A": 2.0, "nearest_vacancy_A": 5.7}, {"what": "anion vacancy", "bonded_sites": ["Al", "Sc", "Zn", "Zn"], "nearest_dopant_A": 2.0, "nearest_vacancy_A": 3.3}]}, "layered hexagonal (held flat)": {"r²SCAN+rVV10": {"a_A": 3.481, "c_A": 4.297, "c_over_a": 1.235, "mean_u": 0.5, "least_and_most_buckling_of_a_column_A": [0.0, 0.0], "volume_per_cation_site_A3": 22.54, "by_element": {"Al": {"coordination": 4.3, "bond_A": 1.957, "bader_charge_e": 2.5}, "Sc": {"coordination": 4.7, "bond_A": 2.117, "bader_charge_e": 1.88}, "Zn": {"coordination": 3.9, "bond_A": 2.055, "bader_charge_e": 1.05}, "N": {"coordination": 4.5, "bond_A": 2.016, "bader_charge_e": -2.15}}}, "r²SCAN": {"a_A": 3.487, "c_A": 4.305}, "PBEsol": {"a_A": 3.483, "c_A": 4.286}, "LDA": {"a_A": 3.454, "c_A": 4.242}, "gap_eV": {"r²SCAN+rVV10": 1.21, "r²SCAN": 1.27, "PBEsol": 0.94, "LDA": 0.98, "HSE06": 1.89}, "last_filled_and_first_empty_levels'_shifts_from_the_wurtzite_phase_eV": {"HSE06": [0.51, 0.24]}}, "rock salt": {"search": "PET-MAD relaxed 211 starts, of which 211 kept this phase, and r²SCAN+rVV10 refined 8.", "r²SCAN+rVV10": {"a_A": 4.268, "volume_per_cation_site_A3": 19.44, "by_element": {"Al": {"coordination": 5.3, "bond_A": 2.041, "bader_charge_e": 2.51}, "Sc": {"coordination": 5.5, "bond_A": 2.17, "bader_charge_e": 1.88}, "Zn": {"coordination": 4.8, "bond_A": 2.135, "bader_charge_e": 1.07}, "N": {"coordination": 5.5, "bond_A": 2.093, "bader_charge_e": -2.17}}}, "r²SCAN": {"a_A": 4.277}, "PBEsol": {"a_A": 4.264}, "LDA": {"a_A": 4.225}, "gap_eV": {"r²SCAN+rVV10": 1.2, "r²SCAN": 1.25, "PBEsol": 0.91, "LDA": 0.92, "HSE06": 1.88}, "last_filled_and_first_empty_levels'_shifts_from_the_wurtzite_phase_eV": {"HSE06": [0.77, 0.49]}, "lowest_sites_found": [{"what": "anion vacancy", "bonded_sites": ["Sc", "Sc", "Zn", "Zn", "Zn", "Zn"], "nearest_dopant_A": 2.1, "nearest_vacancy_A": 3.0}, {"what": "anion vacancy", "bonded_sites": ["Al", "Al", "Sc", "Sc", "Zn", "Zn"], "nearest_dopant_A": 2.1, "nearest_vacancy_A": 3.0}, {"what": "anion vacancy", "bonded_sites": ["Al", "Al", "Sc", "Sc", "Zn", "Zn"], "nearest_dopant_A": 2.1, "nearest_vacancy_A": 3.0}]}, "zinc blende": {"search": "PET-MAD relaxed 211 starts, of which 210 kept this phase, and r²SCAN+rVV10 refined 9.", "r²SCAN+rVV10": {"a_A": 4.597, "volume_per_cation_site_A3": 24.29, "by_element": {"Al": {"coordination": 3.8, "bond_A": 1.898, "bader_charge_e": 2.47}, "Sc": {"coordination": 3.9, "bond_A": 2.072, "bader_charge_e": 1.86}, "Zn": {"coordination": 3.2, "bond_A": 1.967, "bader_charge_e": 0.98}, "N": {"coordination": 3.7, "bond_A": 1.954, "bader_charge_e": -2.12}}}, "r²SCAN": {"a_A": 4.606}, "PBEsol": {"a_A": 4.596}, "LDA": {"a_A": 4.556}, "gap_eV": {"r²SCAN+rVV10": 1.44, "r²SCAN": 1.51, "PBEsol": 1.24, "LDA": 1.26, "HSE06": 2.18}, "last_filled_and_first_empty_levels'_shifts_from_the_wurtzite_phase_eV": {"HSE06": [-0.12, -0.1]}, "lowest_sites_found": [{"what": "anion vacancy", "bonded_sites": ["Al", "Al", "Zn", "Zn"], "nearest_dopant_A": 2.0, "nearest_vacancy_A": 5.6}, {"what": "anion vacancy", "bonded_sites": ["Al", "Sc", "Zn", "Zn"], "nearest_dopant_A": 2.0, "nearest_vacancy_A": 3.3}, {"what": "anion vacancy", "bonded_sites": ["Al", "Zn", "Zn", "Zn"], "nearest_dopant_A": 2.0, "nearest_vacancy_A": 3.3}]}}, "r²SCAN+rVV10_structure_of_the_wurtzite_phase": {"cell_A": [[10.006, 0.0, 0.0], [0.0, 11.554, 0.0], [0.0, 0.0, 9.925]], "fractional_positions": {"Al": "0.0078 0.0144 0.0014; 0.1698 0.2399 0.0091; 0.9999 0.1564 0.2592; 0.0253 0.0287 0.5216; 0.9980 0.1722 0.7596; 0.1543 0.9245 0.2580; 0.9913 0.4937 0.4463; 0.0010 0.6912 0.7297; 0.1653 0.9262 0.7553; 0.3355 0.1646 0.2679; 0.4976 0.4011 0.2633; 0.5097 0.2487 0.5062; 0.3460 0.4978 0.0166; 0.4942 0.7508 0.0102; 0.5109 0.9198 0.2601; 0.5071 0.7488 0.5043; 0.4919 0.9121 0.7511; 0.8374 0.2328 0.0191; 0.6663 0.1578 0.2589; 0.8309 0.2505 0.5012; 0.8333 0.9291 0.1763; 0.6677 0.4936 0.4296; 0.8364 0.9316 0.7626", "Sc": "0.1721 0.4025 0.2392; 0.0093 0.4985 0.0092; 0.1626 0.7555 0.9927; 0.1529 0.7506 0.4986; 0.3290 0.0009 0.0113; 0.5001 0.2565 0.9957; 0.3369 0.9934 0.4820; 0.3307 0.1651 0.7322; 0.5096 0.4236 0.7343; 0.3348 0.6726 0.2450; 0.3266 0.4972 0.4912; 0.3324 0.6687 0.7516; 0.6555 0.0053 0.9737; 0.8283 0.4025 0.2280; 0.8391 0.7489 0.9738; 0.6710 0.6764 0.2350", "Zn": "0.1601 0.2549 0.5077; 0.2020 0.3950 0.7807; 0.9943 0.6821 0.2306; 0.6399 0.0177 0.5277; 0.6705 0.1677 0.7537; 0.8346 0.3663 0.8050; 0.6594 0.5003 0.0130; 0.8124 0.7006 0.5424; 0.6587 0.7107 0.7782", "N": "0.0002 0.0032 0.1928; 0.1671 0.2228 0.2005; 0.9848 0.1648 0.4459; 0.1509 0.4165 0.4431; 0.9969 0.0092 0.7033; 0.1503 0.2478 0.7087; 0.0010 0.1722 0.9512; 0.1854 0.4064 0.9874; 0.9973 0.5112 0.2248; 0.1612 0.7674 0.2092; 0.9932 0.6316 0.5442; 0.1390 0.9267 0.4470; 0.1619 0.7697 0.7120; 0.0073 0.6524 0.9153; 0.1533 0.9303 0.9439; 0.3342 0.9988 0.2311; 0.4994 0.2433 0.2119; 0.3465 0.1729 0.4604; 0.5127 0.4084 0.4611; 0.3310 0.9865 0.6966; 0.5066 0.2546 0.6976; 0.3263 0.1678 0.9463; 0.4962 0.4282 0.9417; 0.3509 0.4903 0.2128; 0.5002 0.7681 0.1974; 0.3378 0.6780 0.4591; 0.5170 0.9048 0.4478; 0.3299 0.4980 0.6986; 0.4997 0.7572 0.6922; 0.3387 0.6594 0.9739; 0.4848 0.9010 0.9407; 0.6647 0.0012 0.1963; 0.8351 0.2242 0.2045; 0.6694 0.1730 0.4494; 0.8293 0.4112 0.4467; 0.6636 0.9901 0.7277; 0.8427 0.2442 0.6894; 0.6779 0.1776 0.9568; 0.8353 0.4021 0.9879; 0.6514 0.4905 0.2301; 0.8384 0.7709 0.1879; 0.6543 0.6534 0.4530; 0.8376 0.7723 0.7293; 0.6552 0.6708 0.9735; 0.8472 0.9348 0.9620"}}, "run_times": ["one phase's search with PET-MAD, and its r²SCAN+rVV10 relaxations in our DFT code, 6 runs (93 atoms): 586 to 2,502 s each on 8 vCPUs (AMD EPYC, Intel Xeon).", "one route's r²SCAN+rVV10 relaxations and elastic bands in our DFT code, with starts and steps from PET-MAD (93 atoms): 1,248 s on 8 vCPUs (Intel Xeon).", "r²SCAN+rVV10 single points in our DFT code, with a search for lower electronic states and Bader charges (93 atoms): 1,015 s on 8 vCPUs (Intel Xeon).", "the phases, bands and saddle relaxed again in r²SCAN, in our DFT code, with steps from PET-MAD (93 atoms): 1,435 s on 8 vCPUs (Intel Xeon).", "r²SCAN single points in our DFT code, with a search for lower electronic states (93 atoms): 482 s on 8 vCPUs (Intel Xeon).", "the phases, bands and saddle relaxed again in PBEsol, in our DFT code, with steps from PET-MAD (93 atoms): 472 s on 8 vCPUs (Intel Xeon).", "PBEsol single points in our DFT code, with a search for lower electronic states (93 atoms): 175 s on 8 vCPUs (Intel Xeon).", "the phases, bands and saddle relaxed again in LDA, in our DFT code, with steps from PET-MAD (93 atoms): 547 s on 8 vCPUs (AMD EPYC).", "LDA single points in our DFT code, with a search for lower electronic states (93 atoms): 167 s on 8 vCPUs (Intel Xeon).", "HSE06 single points in our DFT code, with a search for lower electronic states (93 atoms): 136 s on one H100."]}